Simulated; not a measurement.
{"formula": "Li3TaO4", "space_group": "C2/m", "property": "elastic stiffness", "method": {"name": "r²SCAN, from the stresses under strains of about 1% with the atoms relaxed, at 0 K", "program": "dft", "known_error": "In our tests of r²SCAN on semiconductors and insulators without moments, the bulk modulus was typically 6% from the measured one (167 crystals), and the shear modulus 4%, mostly too high (57)."}, "notes": ["The constants are the independent ones, in Voigt's notation, with x along a and y in the plane of a and b.", "The values leave out spin–orbit coupling.", "The remaining notes are on the crystal's structure and ground state.", "In a wide-gap oxide of Ti, V, Nb, Ta, Mo or W, the gap in r²SCAN is typically 0 to 15% below the measured edge of absorption, by our tests."], "caution": "Some of these results are doubtful; see the notes after them.", "values": {"bulk_modulus_GPa": null, "shear_modulus_GPa": null, "young_modulus_GPa": null, "poisson_ratio": null, "elastically_stable": null, "elastic_constants_GPa": {"C11": 163, "C12": 13.8, "C13": 53.8, "C22": 352, "C23": 54.4, "C33": 220, "C44": 86.0, "C55": 68.8, "C66": 18.5, "C15": 27.1, "C25": 23.5, "C35": 6.6, "C46": 39.4}, "density_g_per_cm3": 5.92}, "structure": {"cell": {"a": 9.82, "b": 3.041, "c": 5.113, "beta": 102.5}, "sites": [["Li", "2a", 0, 0, 0], ["Li", "4i", 0.2486, 0, 0.7925], ["Ta", "2d", 0, 0.5, 0.5], ["O", "4i", 0.1119, 0, 0.3907], ["O", "4i", 0.38, 0, 0.1451]], "relaxed_in": "r²SCAN", "starting_structure": "a calculated one from the Open Quantum Materials Database"}, "ground_state": {"method": "r²SCAN", "program": "dft", "energy_above_hull_meV_per_atom": 60, "magnetic_order": "none"}, "notes_on_the_results": {"notes": ["Hill's mean would give a bulk modulus of 101 GPa and a shear modulus of 38.6 GPa. Those may be far off, and don't count as results, since a strain in the proportions ε₄ = −0.5, ε₆ = 1 costs too little to tell whether the crystal is mechanically stable.", "The remaining notes are on the crystal's structure and ground state.", "The crystal lies 60 meV per atom above another structure of this formula, a measured one (COD 2202041) in space group C2/c."]}, "run_times": {"this_property": ["r²SCAN relaxation in a fixed cell for the elastic constants, 5 runs (8 atoms, 240 k-points): from 8 s (1 step) to 15 s (5 steps) on 4 vCPUs (AMD EPYC), summing to 65 s.", "r²SCAN relaxation in a fixed cell for the elastic constants, 4 runs (8 atoms, 240 k-points): from 8 s (4 steps) to 10 s (5 steps) on 16 vCPUs (AMD EPYC), summing to 36 s.", "Together these used 14 vCPU-minutes."]}}